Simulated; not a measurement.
{"formula": "CrCo2InC", "space_group": "P4/mmm", "property": "optical response and colour of a metal", "method": {"name": "r²SCAN", "program": "dft", "known_error": "In our tests on 21 metals, its reflectance near 633 nm missed the measured one by 4 percentage points in the median, but by 19 to 28 in copper, TiN and AuAl₂, and in an earlier test by 38 in VN."}, "notes": ["The spectrum is that of independent particles, without local fields or spin–orbit coupling. The free electrons' damping isn't calculated, but taken as 0.1 eV. The transitions between bands are smeared by 0.1 eV, and their lifetimes, which would smooth peaks and dips, are left out.", "A reflectance is a flat surface's at normal incidence, and the colour is that of its mirror reflection in daylight. They and ε are means over polarisations. The film is free-standing and has that mean ε, and the sunlight is AM1.5G. The sphere is far smaller than the wavelength, and a value for a range is a mean over photon energy. The dip is the lowest clear local minimum from 390 to 750 nm, and its place is only rough.", "These are the figures of the magnetic order that is given, and can change much with that order. The plasma energy and colour can be far off if the moments are false.", "The lowest plasmon is taken as the first energy at which ε₁ rises through zero with an ε₂ under 2, or under 5 if that zero is sharp. The strongest peak of energy loss can lie far higher. Over 8 eV ε₁ often grazes zero, so the plasmon can be many eV wide, and another zero could have counted. Its energy hasn't been tested against measurement.", "The remaining notes are on the crystal's structure and ground state.", "r²SCAN puts the magnetic metals Cr, Fe and Co too low in energy beside many of their compounds, so one that has been made can seem unstable, most of all where that element is among its competing phases.", "r²SCAN can give a metal moments that are too large, or that the real one lacks, and can choose the wrong order."], "values": {"unscreened_plasma_energy_of_free_electrons_eV": 3.55, "least_unscreened_plasma_energy_over_polarisations_eV": 3.08, "polarisation_of_plasmon_and_onset": "along c", "lowest_plasmon_eV": 16.12, "interband_onset_eV": null, "reflectance_percent": {"450 nm": 40, "550 nm": 45, "633 nm": 50, "650 nm": 51}, "permittivity_at_633_nm": {"ε1": 2.7, "ε2": 18}, "dip_in_reflectance": {"wavelength_nm": 410, "reflectance_percent": 34}, "interband_ε2": {"0.5 eV": 25, "0.75 eV": 25, "1 eV": 16, "1.25 eV": 19, "1.5 eV": 20, "2 eV": 17, "3 eV": 8.8, "5 eV": 12}, "colour_CIELAB": {"L*": 74, "a*": -1, "b*": 7, "C*": 7}, "sunlight_absorbed_by_an_opaque_piece_percent": 51, "daylight_through_a_10_nm_film_percent": 30, "width_of_hyperbolic_range_eV": 0.0, "absorption_of_a_small_sphere_in_water_um2_per_um3": {"400 to 700 nm": 16, "700 to 1350 nm": 4.9}, "mean_interband_ε2_from_800_to_2500_nm": 20}, "structure": {"cell": {"a": 3.89, "c": 3.899}, "sites": [["Cr", "1a", 0, 0, 0], ["Co", "2e", 0, 0.5, 0.5], ["In", "1c", 0.5, 0.5, 0], ["C", "1b", 0, 0, 0.5]], "relaxed_in": "r²SCAN", "starting_structure": "a calculated one from the Alexandria database"}, "ground_state": {"method": "r²SCAN", "program": "dft", "energy_above_hull_meV_per_atom": 102, "magnetic_order": "ferromagnetic"}, "notes_on_the_results": {"notes": ["The free electrons' plasma energy is 3.55 eV (3.1 across c and 4.3 along c). The plasmon is given for light polarised along c, where the crystal conducts best. That polarisation's ε₁ first rises through zero at 1.16 eV, but with an ε₂ of 27 that is too damped to count as a plasmon. The lowest zero that is sharp, or has little loss, is the plasmon at 16.12 eV.", "Up to 8 eV, the mean ε₂ of the transitions between bands has local peaks of 21 at 1.4 eV, 13 at 3.6 eV and 13 at 5.4 eV. For light polarised along c, the ε₂ of the transitions between bands is already over 1 at 0.3 eV, the lowest energy that is looked at, so no onset is given. A clear window, in which it stays under 1 just above the plasmon, is looked for only where the plasmon lies under 5 eV.", "At 633 nm, by axis, ε is 5.5 + 17i across c and −3.0 + 19i along c. Depending on the polarisation, it reflects 47% across c and 56% along c, a contrast of 9 points.", "Between 0.5 and 5 eV, a small sphere of it in water absorbs with its most prominent peak at 2.80 eV, where its cross-section for each volume is 23 μm² per μm³ and ε is −0.05 + 7.6i for the polarisation that absorbs most. By 5 eV that cross-section has risen further, to 34. The sphere's plasmon needs ε₁ near −3.5 and a small ε₂.", "From 1.38 eV to 2.80 eV, ε₁ is negative for one polarisation and positive for another, and that is the widest of several such stretches. But to count as hyperbolic it has to be larger in size than ε₂ in both, and no such range is 0.05 eV wide. Within that stretch it comes nearest at 2.45 eV, where ε is 6.1 + 15i across c and −4.7 + 12i along c."]}, "run_times": {"this_property": ["r²SCAN single point with independent-particle optics (5 atoms, 1,458 k-points, 71 bands, k·p interpolation between the k-points, spin-polarised): 3.4 min on 4 vCPUs (Intel Xeon)."]}}